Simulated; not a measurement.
{"material": "amorphous Si₀.₇Hf₀.₃O₁.₇₁N₀.₁₉ on GaN", "family": "amorphous insulators on GaN and silicon carbide", "design": {"channel": "GaN", "host": "Si", "guest": "Hf", "share": 0.3, "nitrogen": 0.1}, "what": "one periodic stack of amorphous Si₀.₇Hf₀.₃O₁.₇₁N₀.₁₉ and GaN(0001), with two interfaces", "formula": "Ga120Hf12H18N128O77Si28", "method": "Quenched from the melt with the learned potential PET-MAD, and partly relaxed in r²SCAN with the channel's inner planes held. The barriers use this stack's line-up, HSE06 edges for the channel, and dielectric-dependent PBE0 edges for the vibrating glass. The channel is two mirrored halves, whose backs are capped with hydrogen and face each other across a gap.", "check_against_measurements": {"summary": "Barriers for holes were compared with 18 photoemission values from three groups, mostly of simple oxides on GaN. A change of insulator within one group's values was 0.63 eV off, against 1.03 eV for predicting no change, but among the metal oxides alone it was hardly better than predicting no change. Barriers for electrons failed the same check (1.6 eV off, no better than no change), and oxynitrides, the interface's own dipole and the other properties are unchecked.", "properties": {"barrier for holes": {"bar": "missed, with an error in a change of 0.63 eV, where 0.5 was allowed and predicting no change gives 1.03", "least_change_taken_as_resolved": "0.65 eV"}}, "failed": {"barrier for electrons": "an error in a change of 1.63 eV, against a bar of 0.50 and 1.60 for predicting no change"}}, "known_limit": "Against 12 measured cases on GaN and SiC, ten of this method's conduction edges were within about 0.8 eV, as often high as low. MgO's was about 3 eV too low, and that of an oxide of Al and Ti 1.5 eV too high. So a change in the barrier for electrons between insulators was no better than predicting none.", "caveats": ["By our own rule, a cell is partly crystallised if its cations' strongest Bragg peak is over half a perfect crystal's. Glassy ones have 0.15 to 0.4 of it, and some lie between.", "The hybrid's gaps of these glasses can miss those of real films by about 2 eV either way. Silica's is 9.9 eV against a measured 8.9 (Afanas'ev and Stesmans, 2000), and MgO's barriers on GaN are 2.3 eV for holes and 0.1 for electrons, against a measured 1.2 and 2.8 (Supardan and colleagues, 2019)."], "against_photoemission": "This very pair wasn't compared. In the check's SiO₂ on GaN, the barrier for holes is within 0.1 eV of the median of 2 series of measurements (whose values span 1.2 eV). Nitrogen moves the valence edge, and this design may miss by another amount.", "quench_ps": 13.8, "partly_crystallised": false, "strongest_bragg_peak_of_the_cations": 0.215, "barriers_ev": {"electrons": 3.701, "holes": 0.736}, "r2scan_gap_at_one_k_point_ev": 1.192, "largest_force_left_ev_angstrom": 0.096, "structure_from_learned_potential": {"lattice_angstrom": [[9.567, 5.524, 0.0], [-9.567, 5.524, 0.0], [0.0, 0.0, 47.977]], "sites_fractional": [["Ga", 0.0044, 0.5038, 0.5795], ["Ga", 0.1703, 0.8404, 0.5848], ["Ga", 0.0044, 0.0047, 0.5836], ["Ga", 0.179, 0.3382, 0.5846], ["Ga", 0.3405, 0.6714, 0.5817], ["Ga", 0.3336, 0.1644, 0.5835], ["Ga", 0.4989, 0.5002, 0.579], ["Ga", 0.6674, 0.8361, 0.5845], ["Ga", 0.5005, 0.0002, 0.5823], ["Ga", 0.6743, 0.33, 0.591], ["Ga", 0.8369, 0.6752, 0.5871], ["Ga", 0.8399, 0.1677, 0.5907], ["N", 0.1703, 0.671, 0.5714], ["N", 0.3346, 0.0001, 0.5694], ["N", 0.1705, 0.1698, 0.5703], ["N", 0.3363, 0.5022, 0.5685], ["N", 0.505, 0.8366, 0.5694], ["N", 0.5085, 0.3348, 0.574], ["N", 0.6679, 0.6674, 0.5717], ["N", 0.8363, 0.005, 0.5724], ["N", 0.6751, 0.1698, 0.5737], ["N", 0.8339, 0.5019, 0.5743], ["N", 0.001, 0.8365, 0.5708], ["N", 0.0061, 0.3355, 0.5735], ["Ga", 0.1681, 0.6688, 0.53], ["Ga", 0.3331, 0.9993, 0.5298], ["Ga", 0.1669, 0.1665, 0.5302], ["Ga", 0.3326, 0.4997, 0.5288], ["Ga", 0.5014, 0.8343, 0.5297], ["Ga", 0.5016, 0.3319, 0.531], ["Ga", 0.6683, 0.6686, 0.5304], ["Ga", 0.8338, 0.0015, 0.5314], ["Ga", 0.6691, 0.1678, 0.5321], ["Ga", 0.8311, 0.5001, 0.5314], ["Ga", 0.0002, 0.834, 0.5307], ["Ga", 0.0001, 0.3312, 0.5311], ["N", 0.0, 0.5, 0.5173], ["N", 0.1667, 0.8333, 0.5173], ["N", 0.0, 0.0, 0.5173], ["N", 0.1667, 0.3333, 0.5173], ["N", 0.3333, 0.6667, 0.5173], ["N", 0.3333, 0.1667, 0.5173], ["N", 0.5, 0.5, 0.5173], ["N", 0.6667, 0.8333, 0.5173], ["N", 0.5, 0.0, 0.5173], ["N", 0.6667, 0.3333, 0.5173], ["N", 0.8333, 0.6667, 0.5173], ["N", 0.8333, 0.1667, 0.5173], ["Ga", 0.0, 0.5, 0.4765], ["Ga", 0.1667, 0.8333, 0.4765], ["Ga", 0.0, 0.0, 0.4765], ["Ga", 0.1667, 0.3333, 0.4765], ["Ga", 0.3333, 0.6667, 0.4765], ["Ga", 0.3333, 0.1667, 0.4765], ["Ga", 0.5, 0.5, 0.4765], ["Ga", 0.6667, 0.8333, 0.4765], ["Ga", 0.5, 0.0, 0.4765], ["Ga", 0.6667, 0.3333, 0.4765], ["Ga", 0.8333, 0.6667, 0.4765], ["Ga", 0.8333, 0.1667, 0.4765], ["N", 0.1667, 0.6667, 0.4632], ["N", 0.3333, 1.0, 0.4632], ["N", 0.1667, 0.1667, 0.4632], ["N", 0.3333, 0.5, 0.4632], ["N", 0.5, 0.8333, 0.4632], ["N", 0.5, 0.3333, 0.4632], ["N", 0.6667, 0.6667, 0.4632], ["N", 0.8333, 1.0, 0.4632], ["N", 0.6667, 0.1667, 0.4632], ["N", 0.8333, 0.5, 0.4632], ["N", 0.0, 0.8333, 0.4632], ["N", 1.0, 0.3333, 0.4632], ["Ga", 0.1667, 0.6667, 0.4224], ["Ga", 0.3333, 1.0, 0.4224], ["Ga", 0.1667, 0.1667, 0.4224], ["Ga", 0.3333, 0.5, 0.4224], ["Ga", 0.5, 0.8333, 0.4224], ["Ga", 0.5, 0.3333, 0.4224], ["Ga", 0.6667, 0.6667, 0.4224], ["Ga", 0.8333, 1.0, 0.4224], ["Ga", 0.6667, 0.1667, 0.4224], ["Ga", 0.8333, 0.5, 0.4224], ["Ga", 0.0, 0.8333, 0.4224], ["Ga", 1.0, 0.3333, 0.4224], ["N", 0.0, 0.5, 0.4091], ["N", 0.1667, 0.8333, 0.4091], ["N", 0.0, 0.0, 0.4091], ["N", 0.1667, 0.3333, 0.4091], ["N", 0.3333, 0.6667, 0.4091], ["N", 0.3333, 0.1667, 0.4091], ["N", 0.5, 0.5, 0.4091], ["N", 0.6667, 0.8333, 0.4091], ["N", 0.5, 0.0, 0.4091], ["N", 0.6667, 0.3333, 0.4091], ["N", 0.8333, 0.6667, 0.4091], ["N", 0.8333, 0.1667, 0.4091], ["Ga", 0.0, 0.5, 0.3683], ["Ga", 0.1667, 0.8333, 0.3683], ["Ga", 0.0, 0.0, 0.3683], ["Ga", 0.1667, 0.3333, 0.3683], ["Ga", 0.3333, 0.6667, 0.3683], ["Ga", 0.3333, 0.1667, 0.3683], ["Ga", 0.5, 0.5, 0.3683], ["Ga", 0.6667, 0.8333, 0.3683], ["Ga", 0.5, 0.0, 0.3683], ["Ga", 0.6667, 0.3333, 0.3683], ["Ga", 0.8333, 0.6667, 0.3683], ["Ga", 0.8333, 0.1667, 0.3683], ["N", 0.1667, 0.6667, 0.3549], ["N", 0.3333, 1.0, 0.3549], ["N", 0.1667, 0.1667, 0.3549], ["N", 0.3333, 0.5, 0.3549], ["N", 0.5, 0.8333, 0.3549], ["N", 0.5, 0.3333, 0.3549], ["N", 0.6667, 0.6667, 0.3549], ["N", 0.8333, 1.0, 0.3549], ["N", 0.6667, 0.1667, 0.3549], ["N", 0.8333, 0.5, 0.3549], ["N", 0.0, 0.8333, 0.3549], ["N", 1.0, 0.3333, 0.3549], ["H", 0.3333, 1.0, 0.3337], ["H", 0.1667, 0.1667, 0.3337], ["H", 0.3333, 0.5, 0.3337], ["H", 0.5, 0.8333, 0.3337], ["H", 0.6667, 0.6667, 0.3337], ["H", 0.6667, 0.1667, 0.3337], ["H", 0.8333, 0.5, 0.3337], ["H", 0.0, 0.8333, 0.3337], ["H", 1.0, 0.3333, 0.3337], ["Ga", 0.9998, 0.4981, 0.9991], ["Ga", 0.1749, 0.837, 0.0004], ["Ga", 0.9971, 0.9965, 1.0], ["Ga", 0.1649, 0.3304, 0.9987], ["Ga", 0.335, 0.666, 0.0018], ["Ga", 0.3339, 0.1648, 0.0011], ["Ga", 0.4993, 0.5008, 0.9995], ["Ga", 0.6665, 0.8328, 0.0037], ["Ga", 0.5025, 0.0032, 0.0041], ["Ga", 0.6569, 0.3364, 0.9965], ["Ga", 0.8329, 0.664, 0.9987], ["Ga", 0.8314, 0.1666, 0.0012], ["N", 0.1664, 0.6649, 0.0123], ["N", 0.3333, 1.0, 0.0156], ["N", 0.1638, 0.1637, 0.0124], ["N", 0.3293, 0.497, 0.0132], ["N", 0.499, 0.8306, 0.0154], ["N", 0.4957, 0.3355, 0.0141], ["N", 0.6691, 0.6652, 0.0135], ["N", 0.8329, 0.9992, 0.0146], ["N", 0.6679, 0.1752, 0.0131], ["N", 0.8321, 0.4968, 0.0115], ["N", 0.0024, 0.83, 0.0121], ["N", 0.0011, 0.3348, 0.0136], ["Ga", 0.1661, 0.6661, 0.054], ["Ga", 0.3327, 0.0001, 0.0552], ["Ga", 0.1664, 0.1666, 0.0537], ["Ga", 0.3326, 0.4988, 0.054], ["Ga", 0.4997, 0.8326, 0.0555], ["Ga", 0.5001, 0.3338, 0.0541], ["Ga", 0.6671, 0.6655, 0.0542], ["Ga", 0.834, 0.0004, 0.0548], ["Ga", 0.6677, 0.1696, 0.054], ["Ga", 0.8326, 0.4987, 0.053], ["Ga", 0.0001, 0.8325, 0.0536], ["Ga", 0.0009, 0.3341, 0.054], ["N", 0.0, 0.5, 0.0675], ["N", 0.1667, 0.8333, 0.0675], ["N", 0.0, 0.0, 0.0675], ["N", 0.1667, 0.3333, 0.0675], ["N", 0.3333, 0.6667, 0.0675], ["N", 0.3333, 0.1667, 0.0675], ["N", 0.5, 0.5, 0.0675], ["N", 0.6667, 0.8333, 0.0675], ["N", 0.5, 0.0, 0.0675], ["N", 0.6667, 0.3333, 0.0675], ["N", 0.8333, 0.6667, 0.0675], ["N", 0.8333, 0.1667, 0.0675], ["Ga", 0.0, 0.5, 0.1083], ["Ga", 0.1667, 0.8333, 0.1083], ["Ga", 0.0, 0.0, 0.1083], ["Ga", 0.1667, 0.3333, 0.1083], ["Ga", 0.3333, 0.6667, 0.1083], ["Ga", 0.3333, 0.1667, 0.1083], ["Ga", 0.5, 0.5, 0.1083], ["Ga", 0.6667, 0.8333, 0.1083], ["Ga", 0.5, 0.0, 0.1083], ["Ga", 0.6667, 0.3333, 0.1083], ["Ga", 0.8333, 0.6667, 0.1083], ["Ga", 0.8333, 0.1667, 0.1083], ["N", 0.1667, 0.6667, 0.1216], ["N", 0.3333, 1.0, 0.1216], ["N", 0.1667, 0.1667, 0.1216], ["N", 0.3333, 0.5, 0.1216], ["N", 0.5, 0.8333, 0.1216], ["N", 0.5, 0.3333, 0.1216], ["N", 0.6667, 0.6667, 0.1216], ["N", 0.8333, 1.0, 0.1216], ["N", 0.6667, 0.1667, 0.1216], ["N", 0.8333, 0.5, 0.1216], ["N", 0.0, 0.8333, 0.1216], ["N", 1.0, 0.3333, 0.1216], ["Ga", 0.1667, 0.6667, 0.1624], ["Ga", 0.3333, 1.0, 0.1624], ["Ga", 0.1667, 0.1667, 0.1624], ["Ga", 0.3333, 0.5, 0.1624], ["Ga", 0.5, 0.8333, 0.1624], ["Ga", 0.5, 0.3333, 0.1624], ["Ga", 0.6667, 0.6667, 0.1624], ["Ga", 0.8333, 1.0, 0.1624], ["Ga", 0.6667, 0.1667, 0.1624], ["Ga", 0.8333, 0.5, 0.1624], ["Ga", 0.0, 0.8333, 0.1624], ["Ga", 1.0, 0.3333, 0.1624], ["N", 0.0, 0.5, 0.1757], ["N", 0.1667, 0.8333, 0.1757], ["N", 0.0, 0.0, 0.1757], ["N", 0.1667, 0.3333, 0.1757], ["N", 0.3333, 0.6667, 0.1757], ["N", 0.3333, 0.1667, 0.1757], ["N", 0.5, 0.5, 0.1757], ["N", 0.6667, 0.8333, 0.1757], ["N", 0.5, 0.0, 0.1757], ["N", 0.6667, 0.3333, 0.1757], ["N", 0.8333, 0.6667, 0.1757], ["N", 0.8333, 0.1667, 0.1757], ["Ga", 0.0, 0.5, 0.2165], ["Ga", 0.1667, 0.8333, 0.2165], ["Ga", 0.0, 0.0, 0.2165], ["Ga", 0.1667, 0.3333, 0.2165], ["Ga", 0.3333, 0.6667, 0.2165], ["Ga", 0.3333, 0.1667, 0.2165], ["Ga", 0.5, 0.5, 0.2165], ["Ga", 0.6667, 0.8333, 0.2165], ["Ga", 0.5, 0.0, 0.2165], ["Ga", 0.6667, 0.3333, 0.2165], ["Ga", 0.8333, 0.6667, 0.2165], ["Ga", 0.8333, 0.1667, 0.2165], ["N", 0.1667, 0.6667, 0.2299], ["N", 0.3333, 1.0, 0.2299], ["N", 0.1667, 0.1667, 0.2299], ["N", 0.3333, 0.5, 0.2299], ["N", 0.5, 0.8333, 0.2299], ["N", 0.5, 0.3333, 0.2299], ["N", 0.6667, 0.6667, 0.2299], ["N", 0.8333, 1.0, 0.2299], ["N", 0.6667, 0.1667, 0.2299], ["N", 0.8333, 0.5, 0.2299], ["N", 0.0, 0.8333, 0.2299], ["N", 1.0, 0.3333, 0.2299], ["H", 0.3333, 1.0, 0.2511], ["H", 0.1667, 0.1667, 0.2511], ["H", 0.3333, 0.5, 0.2511], ["H", 0.5, 0.8333, 0.2511], ["H", 0.6667, 0.6667, 0.2511], ["H", 0.6667, 0.1667, 0.2511], ["H", 0.8333, 0.5, 0.2511], ["H", 0.0, 0.8333, 0.2511], ["H", 1.0, 0.3333, 0.2511], ["O", 0.0061, 0.7036, 0.6742], ["Si", 0.3139, 0.6384, 0.6482], ["O", 0.6631, 0.5541, 0.9148], ["O", 0.6071, 0.944, 0.7599], ["O", 0.98, 0.1105, 0.9158], ["O", 0.81, 0.3582, 0.8077], ["Hf", 0.007, 0.8351, 0.646], ["O", 0.411, 0.893, 0.9189], ["O", 0.3721, 0.7149, 0.9594], ["N", 0.858, 0.1652, 0.9629], ["Hf", 0.0877, 0.1874, 0.8366], ["Si", 0.1221, 0.9694, 0.758], ["O", 0.6508, 0.8315, 0.964], ["O", 0.1596, 0.999, 0.9105], ["O", 0.1736, 0.365, 0.7579], ["Si", 0.5644, 0.0275, 0.7362], ["Hf", 0.6785, 0.8624, 0.6603], ["O", 0.1409, 0.8302, 0.6218], ["Hf", 0.2593, 0.6746, 0.8197], ["O", 0.9682, 0.3391, 0.9178], ["Si", 0.3667, 0.8657, 0.9512], ["N", 0.4005, 0.9025, 0.7221], ["O", 0.4842, 0.0525, 0.8765], ["O", 0.3664, 0.6483, 0.6174], ["O", 0.7995, 0.236, 0.8557], ["O", 0.1533, 0.602, 0.6493], ["O", 0.1044, 0.2365, 0.6619], ["O", 0.5632, 0.1493, 0.7571], ["O", 0.145, 0.7854, 0.8055], ["O", 0.1774, 0.6569, 0.7021], ["Si", 0.6793, 0.6978, 0.903], ["O", 0.9681, 0.2448, 0.8166], ["O", 0.3595, 0.2793, 0.6615], ["O", 0.419, 0.7989, 0.6619], ["O", 0.6634, 0.8359, 0.622], ["O", 0.6965, 0.0493, 0.9086], ["O", 0.5523, 0.7146, 0.9176], ["Si", 0.5412, 0.0447, 0.907], ["O", 0.675, 0.7172, 0.8703], ["Hf", 0.0134, 0.843, 0.933], ["Si", 0.7332, 0.5073, 0.9395], ["O", 0.1804, 0.0077, 0.6687], ["N", 0.4105, 0.8736, 0.8016], ["O", 0.4269, 0.6736, 0.7125], ["Hf", 0.8158, 0.995, 0.9402], ["O", 0.143, 0.3254, 0.9599], ["Si", 0.5856, 0.9365, 0.7943], ["O", 0.9027, 0.7756, 0.8267], ["O", 0.2629, 0.6462, 0.7518], ["O", 0.8424, 0.7098, 0.624], ["Si", 0.6828, 0.2759, 0.737], ["Si", 0.8147, 0.2286, 0.822], ["O", 0.8903, 0.6014, 0.7867], ["Hf", 0.7729, 0.8412, 0.8383], ["Si", 0.9959, 0.312, 0.9501], ["Si", 0.8941, 0.4584, 0.7821], ["O", 0.8219, 0.4507, 0.9222], ["O", 0.6869, 0.0883, 0.8088], ["Hf", 0.1876, 0.1925, 0.9026], ["O", 0.2172, 0.8458, 0.9619], ["Hf", 0.7831, 0.2534, 0.659], ["O", 0.2702, 0.0004, 0.7723], ["N", 0.6109, 0.3765, 0.9597], ["Si", 0.0594, 0.5921, 0.6768], ["Si", 0.9916, 0.5157, 0.9223], ["O", 0.3109, 0.0258, 0.8275], ["Si", 0.3183, 0.7225, 0.722], ["Si", 0.321, 0.1232, 0.6519], ["Si", 0.98, 0.7526, 0.8006], ["Si", 0.4581, 0.5753, 0.6925], ["Si", 0.9747, 0.1133, 0.6442], ["N", 0.6812, 0.1611, 0.7125], ["O", 0.1127, 0.5615, 0.8979], ["O", 0.029, 0.6812, 0.9266], ["O", 0.2103, 0.2313, 0.8029], ["O", 0.4812, 0.5537, 0.964], ["O", 0.8293, 0.6474, 0.9597], ["O", 0.6105, 0.6822, 0.6793], ["O", 0.9624, 0.9535, 0.9622], ["O", 0.2607, 0.3564, 0.6186], ["O", 0.5363, 0.1667, 0.9246], ["Hf", 0.8898, 0.1756, 0.8826], ["O", 0.3315, 0.1234, 0.6195], ["O", 0.6379, 0.0285, 0.6618], ["O", 0.4615, 0.9624, 0.6186], ["O", 0.8301, 0.8236, 0.916], ["O", 0.1041, 0.2851, 0.8739], ["O", 0.2262, 0.1471, 0.8647], ["O", 0.9319, 0.4306, 0.6768], ["O", 0.0811, 0.5793, 0.8427], ["O", 0.3497, 0.1497, 0.964], ["O", 0.6418, 0.8396, 0.8097], ["O", 0.8841, 0.977, 0.6655], ["Si", 0.2274, 0.261, 0.7699], ["O", 0.6176, 0.3761, 0.729], ["Si", 0.2646, 0.349, 0.652], ["O", 0.3782, 0.286, 0.9191], ["Si", 0.4671, 0.2462, 0.9414], ["N", 0.8811, 0.1841, 0.6303], ["O", 0.4184, 0.057, 0.6659], ["O", 0.0579, 0.5025, 0.7831], ["O", 0.4996, 0.9856, 0.9669], ["O", 0.0131, 0.4716, 0.9589], ["Si", 0.1656, 0.6595, 0.8706], ["Hf", 0.2902, 0.002, 0.8676], ["Hf", 0.2788, 0.9817, 0.7055], ["O", 0.3878, 0.3256, 0.759], ["O", 0.1256, 0.1151, 0.7539], ["O", 0.0238, 0.0292, 0.6225], ["O", 0.3242, 0.7069, 0.859], ["O", 0.2942, 0.5437, 0.7988], ["N", 0.334, 0.5137, 0.6663], ["N", 0.8988, 0.0319, 0.8545], ["Si", 0.4776, 0.9616, 0.6508], ["O", 0.8289, 0.3837, 0.7527], ["O", 0.1608, 0.8046, 0.874], ["Si", 0.5106, 0.695, 0.95], ["O", 0.7026, 0.3084, 0.629], ["Si", 0.4545, 0.3305, 0.7286], ["Si", 0.1982, 0.5081, 0.7711], ["Si", 0.3013, 0.9378, 0.8001], ["O", 0.4447, 0.4458, 0.7097], ["O", 0.9958, 0.8708, 0.7785], ["O", 0.365, 0.1731, 0.7157], ["O", 0.1113, 0.8976, 0.7283]]}, "structure_after_r2scan": {"lattice_angstrom": [[9.567, 5.524, 0.0], [-9.567, 5.524, 0.0], [0.0, 0.0, 47.977]], "sites_fractional": [["Ga", 0.0041, 0.5016, 0.5807], ["Ga", 0.1687, 0.8375, 0.585], ["Ga", 0.0035, 0.002, 0.5834], ["Ga", 0.1781, 0.3359, 0.5848], ["Ga", 0.3384, 0.6688, 0.5818], ["Ga", 0.3325, 0.1626, 0.5836], ["Ga", 0.4977, 0.4978, 0.5799], ["Ga", 0.6659, 0.8328, 0.5845], ["Ga", 0.499, 0.9974, 0.5831], ["Ga", 0.6728, 0.3253, 0.5923], ["Ga", 0.8356, 0.6722, 0.5869], ["Ga", 0.8371, 0.1625, 0.5922], ["N", 0.1686, 0.6686, 0.5712], ["N", 0.3339, 0.9977, 0.5695], ["N", 0.1698, 0.1678, 0.5702], ["N", 0.3355, 0.4999, 0.5686], ["N", 0.5034, 0.8338, 0.5695], ["N", 0.508, 0.3327, 0.5743], ["N", 0.6666, 0.6646, 0.5715], ["N", 0.8349, 0.0021, 0.5725], ["N", 0.674, 0.1667, 0.5742], ["N", 0.8325, 0.4981, 0.5747], ["N", 0.0002, 0.8341, 0.5707], ["N", 0.0041, 0.3322, 0.5742], ["Ga", 0.1675, 0.6684, 0.5302], ["Ga", 0.333, 0.9989, 0.5301], ["Ga", 0.167, 0.1664, 0.5303], ["Ga", 0.3328, 0.4996, 0.5291], ["Ga", 0.5012, 0.8341, 0.53], ["Ga", 0.5018, 0.3319, 0.5315], ["Ga", 0.6678, 0.6679, 0.5306], ["Ga", 0.8335, 0.0013, 0.5317], ["Ga", 0.6691, 0.1674, 0.5327], ["Ga", 0.831, 0.4995, 0.5319], ["Ga", 0.0002, 0.8338, 0.5308], ["Ga", 0.9998, 0.3308, 0.5317], ["N", 0.0, 0.5, 0.5173], ["N", 0.1667, 0.8333, 0.5173], ["N", 0.0, 0.0, 0.5173], ["N", 0.1667, 0.3333, 0.5173], ["N", 0.3333, 0.6667, 0.5173], ["N", 0.3333, 0.1667, 0.5173], ["N", 0.5, 0.5, 0.5173], ["N", 0.6667, 0.8333, 0.5173], ["N", 0.5, 0.0, 0.5173], ["N", 0.6667, 0.3333, 0.5173], ["N", 0.8333, 0.6667, 0.5173], ["N", 0.8333, 0.1667, 0.5173], ["Ga", 0.0, 0.5, 0.4765], ["Ga", 0.1667, 0.8333, 0.4765], ["Ga", 0.0, 0.0, 0.4765], ["Ga", 0.1667, 0.3333, 0.4765], ["Ga", 0.3333, 0.6667, 0.4765], ["Ga", 0.3333, 0.1667, 0.4765], ["Ga", 0.5, 0.5, 0.4765], ["Ga", 0.6667, 0.8333, 0.4765], ["Ga", 0.5, 0.0, 0.4765], ["Ga", 0.6667, 0.3333, 0.4765], ["Ga", 0.8333, 0.6667, 0.4765], ["Ga", 0.8333, 0.1667, 0.4765], ["N", 0.1667, 0.6667, 0.4632], ["N", 0.3333, 1.0, 0.4632], ["N", 0.1667, 0.1667, 0.4632], ["N", 0.3333, 0.5, 0.4632], ["N", 0.5, 0.8333, 0.4632], ["N", 0.5, 0.3333, 0.4632], ["N", 0.6667, 0.6667, 0.4632], ["N", 0.8333, 1.0, 0.4632], ["N", 0.6667, 0.1667, 0.4632], ["N", 0.8333, 0.5, 0.4632], ["N", 0.0, 0.8333, 0.4632], ["N", 1.0, 0.3333, 0.4632], ["Ga", 0.1667, 0.6667, 0.4224], ["Ga", 0.3333, 1.0, 0.4224], ["Ga", 0.1667, 0.1667, 0.4224], ["Ga", 0.3333, 0.5, 0.4224], ["Ga", 0.5, 0.8333, 0.4224], ["Ga", 0.5, 0.3333, 0.4224], ["Ga", 0.6667, 0.6667, 0.4224], ["Ga", 0.8333, 1.0, 0.4224], ["Ga", 0.6667, 0.1667, 0.4224], ["Ga", 0.8333, 0.5, 0.4224], ["Ga", 0.0, 0.8333, 0.4224], ["Ga", 1.0, 0.3333, 0.4224], ["N", 0.0, 0.5, 0.4091], ["N", 0.1667, 0.8333, 0.4091], ["N", 0.0, 0.0, 0.4091], ["N", 0.1667, 0.3333, 0.4091], ["N", 0.3333, 0.6667, 0.4091], ["N", 0.3333, 0.1667, 0.4091], ["N", 0.5, 0.5, 0.4091], ["N", 0.6667, 0.8333, 0.4091], ["N", 0.5, 0.0, 0.4091], ["N", 0.6667, 0.3333, 0.4091], ["N", 0.8333, 0.6667, 0.4091], ["N", 0.8333, 0.1667, 0.4091], ["Ga", 0.0, 0.5, 0.3683], ["Ga", 0.1667, 0.8333, 0.3683], ["Ga", 0.0, 0.0, 0.3683], ["Ga", 0.1667, 0.3333, 0.3683], ["Ga", 0.3333, 0.6667, 0.3683], ["Ga", 0.3333, 0.1667, 0.3683], ["Ga", 0.5, 0.5, 0.3683], ["Ga", 0.6667, 0.8333, 0.3683], ["Ga", 0.5, 0.0, 0.3683], ["Ga", 0.6667, 0.3333, 0.3683], ["Ga", 0.8333, 0.6667, 0.3683], ["Ga", 0.8333, 0.1667, 0.3683], ["N", 0.1667, 0.6667, 0.3549], ["N", 0.3333, 1.0, 0.3549], ["N", 0.1667, 0.1667, 0.3549], ["N", 0.3333, 0.5, 0.3549], ["N", 0.5, 0.8333, 0.3549], ["N", 0.5, 0.3333, 0.3549], ["N", 0.6667, 0.6667, 0.3549], ["N", 0.8333, 1.0, 0.3549], ["N", 0.6667, 0.1667, 0.3549], ["N", 0.8333, 0.5, 0.3549], ["N", 0.0, 0.8333, 0.3549], ["N", 1.0, 0.3333, 0.3549], ["H", 0.3333, 1.0, 0.3337], ["H", 0.1667, 0.1667, 0.3337], ["H", 0.3333, 0.5, 0.3337], ["H", 0.5, 0.8333, 0.3337], ["H", 0.6667, 0.6667, 0.3337], ["H", 0.6667, 0.1667, 0.3337], ["H", 0.8333, 0.5, 0.3337], ["H", 0.0, 0.8333, 0.3337], ["H", 1.0, 0.3333, 0.3337], ["Ga", 0.9982, 0.5, 0.999], ["Ga", 0.173, 0.8384, 0.0004], ["Ga", 0.9949, 0.9978, 0.9994], ["Ga", 0.1628, 0.332, 0.9983], ["Ga", 0.3333, 0.6673, 0.0014], ["Ga", 0.3322, 0.1663, 0.0007], ["Ga", 0.4978, 0.5023, 0.9989], ["Ga", 0.6652, 0.8343, 0.0032], ["Ga", 0.5008, 0.0044, 0.0037], ["Ga", 0.6545, 0.3383, 0.9958], ["Ga", 0.8306, 0.6653, 0.9983], ["Ga", 0.8299, 0.1687, 0.0007], ["N", 0.1653, 0.6663, 0.0124], ["N", 0.332, 0.0017, 0.0154], ["N", 0.1619, 0.1652, 0.0122], ["N", 0.3279, 0.4984, 0.013], ["N", 0.4975, 0.8319, 0.0152], ["N", 0.4943, 0.337, 0.0139], ["N", 0.6674, 0.6668, 0.0133], ["N", 0.8315, 0.0009, 0.0142], ["N", 0.666, 0.1766, 0.0129], ["N", 0.83, 0.4981, 0.0113], ["N", 0.0004, 0.8313, 0.0119], ["N", 0.9998, 0.3366, 0.0136], ["Ga", 0.1661, 0.6662, 0.0539], ["Ga", 0.3327, 0.0004, 0.0551], ["Ga", 0.1661, 0.1668, 0.0534], ["Ga", 0.3324, 0.4989, 0.0538], ["Ga", 0.4995, 0.8329, 0.0553], ["Ga", 0.4999, 0.3339, 0.0539], ["Ga", 0.6668, 0.6657, 0.054], ["Ga", 0.8338, 0.0007, 0.0545], ["Ga", 0.6675, 0.1698, 0.0537], ["Ga", 0.8322, 0.4988, 0.0528], ["Ga", 0.9998, 0.8327, 0.0534], ["Ga", 0.0007, 0.3342, 0.0538], ["N", 0.0, 0.5, 0.0675], ["N", 0.1667, 0.8333, 0.0675], ["N", 0.0, 0.0, 0.0675], ["N", 0.1667, 0.3333, 0.0675], ["N", 0.3333, 0.6667, 0.0675], ["N", 0.3333, 0.1667, 0.0675], ["N", 0.5, 0.5, 0.0675], ["N", 0.6667, 0.8333, 0.0675], ["N", 0.5, 0.0, 0.0675], ["N", 0.6667, 0.3333, 0.0675], ["N", 0.8333, 0.6667, 0.0675], ["N", 0.8333, 0.1667, 0.0675], ["Ga", 0.0, 0.5, 0.1083], ["Ga", 0.1667, 0.8333, 0.1083], ["Ga", 0.0, 0.0, 0.1083], ["Ga", 0.1667, 0.3333, 0.1083], ["Ga", 0.3333, 0.6667, 0.1083], ["Ga", 0.3333, 0.1667, 0.1083], ["Ga", 0.5, 0.5, 0.1083], ["Ga", 0.6667, 0.8333, 0.1083], ["Ga", 0.5, 0.0, 0.1083], ["Ga", 0.6667, 0.3333, 0.1083], ["Ga", 0.8333, 0.6667, 0.1083], ["Ga", 0.8333, 0.1667, 0.1083], ["N", 0.1667, 0.6667, 0.1216], ["N", 0.3333, 1.0, 0.1216], ["N", 0.1667, 0.1667, 0.1216], ["N", 0.3333, 0.5, 0.1216], ["N", 0.5, 0.8333, 0.1216], ["N", 0.5, 0.3333, 0.1216], ["N", 0.6667, 0.6667, 0.1216], ["N", 0.8333, 1.0, 0.1216], ["N", 0.6667, 0.1667, 0.1216], ["N", 0.8333, 0.5, 0.1216], ["N", 0.0, 0.8333, 0.1216], ["N", 1.0, 0.3333, 0.1216], ["Ga", 0.1667, 0.6667, 0.1624], ["Ga", 0.3333, 1.0, 0.1624], ["Ga", 0.1667, 0.1667, 0.1624], ["Ga", 0.3333, 0.5, 0.1624], ["Ga", 0.5, 0.8333, 0.1624], ["Ga", 0.5, 0.3333, 0.1624], ["Ga", 0.6667, 0.6667, 0.1624], ["Ga", 0.8333, 1.0, 0.1624], ["Ga", 0.6667, 0.1667, 0.1624], ["Ga", 0.8333, 0.5, 0.1624], ["Ga", 0.0, 0.8333, 0.1624], ["Ga", 1.0, 0.3333, 0.1624], ["N", 0.0, 0.5, 0.1757], ["N", 0.1667, 0.8333, 0.1757], ["N", 0.0, 0.0, 0.1757], ["N", 0.1667, 0.3333, 0.1757], ["N", 0.3333, 0.6667, 0.1757], ["N", 0.3333, 0.1667, 0.1757], ["N", 0.5, 0.5, 0.1757], ["N", 0.6667, 0.8333, 0.1757], ["N", 0.5, 0.0, 0.1757], ["N", 0.6667, 0.3333, 0.1757], ["N", 0.8333, 0.6667, 0.1757], ["N", 0.8333, 0.1667, 0.1757], ["Ga", 0.0, 0.5, 0.2165], ["Ga", 0.1667, 0.8333, 0.2165], ["Ga", 0.0, 0.0, 0.2165], ["Ga", 0.1667, 0.3333, 0.2165], ["Ga", 0.3333, 0.6667, 0.2165], ["Ga", 0.3333, 0.1667, 0.2165], ["Ga", 0.5, 0.5, 0.2165], ["Ga", 0.6667, 0.8333, 0.2165], ["Ga", 0.5, 0.0, 0.2165], ["Ga", 0.6667, 0.3333, 0.2165], ["Ga", 0.8333, 0.6667, 0.2165], ["Ga", 0.8333, 0.1667, 0.2165], ["N", 0.1667, 0.6667, 0.2299], ["N", 0.3333, 1.0, 0.2299], ["N", 0.1667, 0.1667, 0.2299], ["N", 0.3333, 0.5, 0.2299], ["N", 0.5, 0.8333, 0.2299], ["N", 0.5, 0.3333, 0.2299], ["N", 0.6667, 0.6667, 0.2299], ["N", 0.8333, 1.0, 0.2299], ["N", 0.6667, 0.1667, 0.2299], ["N", 0.8333, 0.5, 0.2299], ["N", 0.0, 0.8333, 0.2299], ["N", 1.0, 0.3333, 0.2299], ["H", 0.3333, 1.0, 0.2511], ["H", 0.1667, 0.1667, 0.2511], ["H", 0.3333, 0.5, 0.2511], ["H", 0.5, 0.8333, 0.2511], ["H", 0.6667, 0.6667, 0.2511], ["H", 0.6667, 0.1667, 0.2511], ["H", 0.8333, 0.5, 0.2511], ["H", 0.0, 0.8333, 0.2511], ["H", 1.0, 0.3333, 0.2511], ["O", 0.9935, 0.6919, 0.6738], ["Si", 0.2969, 0.6255, 0.6484], ["O", 0.6578, 0.5586, 0.9144], ["O", 0.605, 0.9485, 0.7586], ["O", 0.973, 0.1148, 0.9149], ["O", 0.8047, 0.3649, 0.8063], ["Hf", 0.0019, 0.8277, 0.6463], ["O", 0.4037, 0.8946, 0.9186], ["O", 0.3695, 0.7182, 0.9593], ["N", 0.8537, 0.1702, 0.9623], ["Hf", 0.0793, 0.1915, 0.8357], ["Si", 0.117, 0.9752, 0.7568], ["O", 0.6489, 0.8365, 0.9638], ["O", 0.1528, 0.0053, 0.9098], ["O", 0.1754, 0.3725, 0.7571], ["Si", 0.5625, 0.0298, 0.7345], ["Hf", 0.6794, 0.8518, 0.66], ["O", 0.1356, 0.8216, 0.6218], ["Hf", 0.2497, 0.6806, 0.8186], ["O", 0.9655, 0.3464, 0.9176], ["Si", 0.3624, 0.8681, 0.951], ["N", 0.3993, 0.9032, 0.7205], ["O", 0.4755, 0.0536, 0.8759], ["O", 0.3463, 0.6339, 0.6174], ["O", 0.7891, 0.2387, 0.8546], ["O", 0.1339, 0.5821, 0.6496], ["O", 0.1012, 0.2243, 0.6619], ["O", 0.5624, 0.1532, 0.7546], ["O", 0.1385, 0.7918, 0.8036], ["O", 0.1705, 0.6539, 0.702], ["Si", 0.6742, 0.7023, 0.9025], ["O", 0.9606, 0.2499, 0.8158], ["O", 0.3595, 0.274, 0.6608], ["O", 0.3953, 0.7853, 0.6618], ["O", 0.6544, 0.8232, 0.6219], ["O", 0.6883, 0.0516, 0.9081], ["O", 0.5481, 0.7203, 0.9173], ["Si", 0.5326, 0.0463, 0.9063], ["O", 0.6694, 0.7209, 0.8698], ["Hf", 0.0085, 0.8484, 0.9323], ["Si", 0.7272, 0.5112, 0.9391], ["O", 0.1796, 0.0015, 0.6679], ["N", 0.4041, 0.8788, 0.7999], ["O", 0.4213, 0.6719, 0.7113], ["Hf", 0.8105, 0.0009, 0.939], ["O", 0.1393, 0.331, 0.9598], ["Si", 0.5799, 0.942, 0.7931], ["O", 0.8954, 0.7804, 0.825], ["O", 0.2625, 0.6509, 0.7515], ["O", 0.8389, 0.706, 0.6236], ["Si", 0.6825, 0.2806, 0.735], ["Si", 0.807, 0.2341, 0.8209], ["O", 0.8869, 0.6075, 0.7843], ["Hf", 0.7654, 0.8441, 0.8375], ["Si", 0.9923, 0.318, 0.9498], ["Si", 0.8905, 0.4636, 0.7807], ["O", 0.8165, 0.456, 0.9217], ["O", 0.6798, 0.0958, 0.807], ["Hf", 0.1813, 0.1982, 0.9017], ["O", 0.2136, 0.8475, 0.962], ["Hf", 0.7699, 0.2404, 0.6623], ["O", 0.2651, 0.0083, 0.7714], ["N", 0.605, 0.379, 0.9593], ["Si", 0.0475, 0.5816, 0.6777], ["Si", 0.986, 0.5211, 0.9218], ["O", 0.3026, 0.0285, 0.8268], ["Si", 0.3148, 0.7228, 0.7214], ["Si", 0.3215, 0.1176, 0.6514], ["Si", 0.9734, 0.7579, 0.7989], ["Si", 0.4486, 0.5687, 0.6921], ["Si", 0.9711, 0.1021, 0.6443], ["N", 0.6801, 0.1662, 0.7099], ["O", 0.1012, 0.5671, 0.8964], ["O", 0.025, 0.6869, 0.9268], ["O", 0.1993, 0.2302, 0.8017], ["O", 0.481, 0.5593, 0.9638], ["O", 0.8231, 0.6504, 0.9594], ["O", 0.6014, 0.6707, 0.6785], ["O", 0.9587, 0.9579, 0.9617], ["O", 0.2588, 0.3471, 0.6184], ["O", 0.5283, 0.1683, 0.9241], ["Hf", 0.8811, 0.1801, 0.8814], ["O", 0.3315, 0.1152, 0.6191], ["O", 0.6287, 0.0073, 0.6637], ["O", 0.4661, 0.9563, 0.6192], ["O", 0.8246, 0.828, 0.9154], ["O", 0.0928, 0.2889, 0.8727], ["O", 0.2193, 0.1533, 0.8641], ["O", 0.9194, 0.4199, 0.6789], ["O", 0.0687, 0.588, 0.8411], ["O", 0.3436, 0.1519, 0.9636], ["O", 0.6372, 0.8469, 0.8088], ["O", 0.8864, 0.9594, 0.6647], ["Si", 0.2231, 0.2637, 0.769], ["O", 0.615, 0.3793, 0.7276], ["Si", 0.2601, 0.34, 0.6521], ["O", 0.372, 0.2895, 0.9188], ["Si", 0.4602, 0.2488, 0.9409], ["N", 0.8702, 0.1677, 0.6321], ["O", 0.4192, 0.0533, 0.6655], ["O", 0.0544, 0.5073, 0.7821], ["O", 0.4957, 0.9884, 0.9666], ["O", 0.0086, 0.4766, 0.9589], ["Si", 0.153, 0.6657, 0.8692], ["Hf", 0.2827, 0.0081, 0.8669], ["Hf", 0.2751, 0.9814, 0.7052], ["O", 0.3849, 0.3242, 0.759], ["O", 0.1219, 0.1212, 0.7517], ["O", 0.0234, 0.0245, 0.6217], ["O", 0.312, 0.7118, 0.8579], ["O", 0.2892, 0.5488, 0.799], ["N", 0.3241, 0.5043, 0.666], ["N", 0.8909, 0.0351, 0.8536], ["Si", 0.4709, 0.9489, 0.6516], ["O", 0.8275, 0.3863, 0.7513], ["O", 0.1505, 0.8116, 0.8732], ["Si", 0.5088, 0.7001, 0.9499], ["O", 0.6972, 0.2976, 0.6304], ["Si", 0.4505, 0.3291, 0.7286], ["Si", 0.1962, 0.5131, 0.7709], ["Si", 0.2957, 0.944, 0.799], ["O", 0.4335, 0.4396, 0.7096], ["O", 0.9891, 0.8769, 0.7769], ["O", 0.3635, 0.1722, 0.7152], ["O", 0.1071, 0.8994, 0.7275]]}, "definitions": "The barrier for holes is the channel's valence edge less the insulator's, and that for electrons is the insulator's conduction edge less the channel's. By our own rule, the glass's valence edge passes over one filled level for every 20 anions, which in oxides usually puts it 0.2 to 0.7 eV under the highest, and with nitrogen can put it further. Its conduction edge passes over up to as many empty levels that are spread over fewer than ten atoms.", "run_times": ["r²SCAN and HSE06 on the channel's crystal (4 atoms): 11 s on 16 vCPUs (Intel Xeon).", "melt, quench and vibrations of the glass with PET-MAD, 6 runs (116 atoms): 943 to 2,788 s each on 4 vCPUs (AMD EPYC, Intel Xeon).", "r²SCAN relaxation of the glass in the DFT code, 6 runs (116 atoms): 164 to 532 s each on 16 vCPUs (AMD EPYC, Intel Xeon).", "levels of the glass in the DFT code, once with HSE06 and twice with dielectric-dependent PBE0, 6 runs (116 atoms): 365 to 622 s each on 16 vCPUs (AMD EPYC, Intel Xeon).", "melt and quench of the insulator on the channel with PET-MAD, 10 runs (293 atoms): 816 to 1,824 s each on 16 vCPUs (AMD EPYC, Intel Xeon).", "r²SCAN relaxation of the stack in the DFT code, 10 runs (383 atoms): 462 to 1,471 s each on 16 vCPUs (Intel Xeon)."]}